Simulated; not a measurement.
{"step": "Ta((CH3)3CN)(N(CH3)2)3(NH2)* → Ta((CH3)3CN)(N(CH3)2)2(NH2)* + N(CH3)2*", "face": "ε-TaN(10-11)", "about": "Part of a network of reactions for the thermal atomic layer deposition of TaN on itself. The slab was cut from the crystal at rev-vdW-DF2's lattice (a = 5.210, c = 2.913 Å), and is 9.2 Å thick, with its lowest 58% of atoms held and N outermost. In rev-vdW-DF2 it had the lowest surface energy of 12 endings with the film's own formula, of 4 low-index faces that aren't polar, each in its smallest cell. In rev-vdW-DF2's tests of this slab with Cl, CO and an adatom, a finer k-mesh than the energies' moved an energy of adsorption by up to 0.02 eV (0.7%), a wider cell (where the site was the same) by 0.006 eV (0.3%), and more held layers by 0.03 eV (1.1%), where the percentages are of those energies' mean size. Vibrations are taken on a rigid slab, so by the reduced mass the stretch of a bond to one of its N, other than H's, can be a quarter or more too low. The film is taken to be this form of the crystal, though it may grow in another, or be amorphous.", "method": "Plane-wave PAW DFT in our DFT code. rev-vdW-DF2 made the structures and vibrations, from starts that learned potentials proposed, and r²SCAN+rVV10, optB88-vdW and RPBE are single points on those structures. optB88-vdW is close kin to rev-vdW-DF2, so their agreement shows little, and RPBE has no dispersion, so it binds large fragments too weakly. A star marks what is adsorbed. Each fragment is alone in its cell on a clean face, where a film that grows is crowded and rough. Energies are electronic, with no zero-point energy unless they say so. The slab is Ta84N84, with its lowest 98 atoms held, in a cell of 1.96 nm² by 27.5 Å, with a dipole correction. Its k-mesh is 2×2 shifted for structures and 2×2 shifted for energies, which are extrapolated from a Gaussian smearing of 0.2 eV. Each energy had a search for lower electronic states. rev-vdW-DF2's also tested for a magnet, and the other methods have spin only where it found one. Wavenumbers are with the slab held still, so by the reduced mass the stretch of a bond to one of its atoms is too low, by up to about half where that atom is much the lighter. Reactants and products are each at their lowest found, and apart, from runs that aren't among those timed here. Atoms count as bonded within 1.22 times the sum of their covalent radii plus 0.1 Å, and hollows of different stacking aren't told apart.", "search": "The learned potential PET-MAD began 18 scans and 40 guesses with the bonds half made, and refined the lowest, which it also tried at 24 other places. Another learned potential climbed from 32 copies of the lowest tops. DFT tried 3 of the lowest paths, and a lower one may exist. Moves between sites and conformers are taken to be faster than the step. One calculator jumped between all these structures, which is the likely cause of any warning on its trajectory's energy.", "known_errors": ["Against 15 barriers of small molecules on Ru, Rh, Ir and NiAl, derived from measurements (three are those of functionals that match molecular beams, one of them RPBE), the mean absolute error was 0.41 eV (46% of the mean size) in rev-vdW-DF2, 0.50 (55%) in r²SCAN+rVV10, 0.35 (39%) in optB88-vdW and 0.16 (18%) in RPBE. On average rev-vdW-DF2 put the 7 from the gas 0.56 eV (77%) too low, the 5 splittings on the surface 0.29 eV (31%) too low and the 3 recombinations 0.28 eV (22%) too high. In rev-vdW-DF2, 29 differences between them of over 0.2 eV (0.87 on average) were 58% off, and 86% had the right sign. So rev-vdW-DF2 missed our pass mark (0.2 eV and 25%, with differences under 50% off and 85% right in sign). RPBE met it. Trends between faces are barely tested. No measured case had a halogen, a precursor or a large ligand, or was on Mo or a silicide.", "In all 26 whole reactions that were checked against tabulated enthalpies (of metal halides, carbonyls and RuO₄), all four methods put the way from the gaseous precursor to the film too far uphill, by a mean 1.6 to 1.9 eV a molecule (47% to 57% of the mean size). Their spread doesn't show this error, and how it's shared among the steps is unknown.", "A random 162 steps were searched again on PET-MAD alone, about three times as hard and from another seed. In rev-vdW-DF2 its top was over 0.1 eV lower (about 14% of a typical barrier) in 24, and that much higher in 11. Only 10 of the lower ones were converged saddles that lead to the products, and those were at most 0.5 eV lower.", "As a test of the program alone, VASP made r²SCAN+rVV10 single points on the same structures for 1099 steps of smaller fragments without spin. Its barriers differed from our DFT code's by a mean 0.004 eV (0.6% of their mean size), and by at most 0.03."], "outcome": "The top is a saddle that was converged on DFT's forces, with a negative curvature along its mode. DFT relaxations from its two sides gave the structures before and after it. Those could stop at 0.05 eV/Å, so either may be a shelf and no true minimum.", "top_above_the_reactants_eV": {"rev-vdW-DF2": 0.6, "r²SCAN+rVV10": 0.69, "optB88-vdW": 0.54, "RPBE": 0.63, "range": "0.15 eV, 24% of their mean size (0.15 eV without RPBE)"}, "reaction_energy_eV": {"rev-vdW-DF2": -1.98, "r²SCAN+rVV10": -2.04, "optB88-vdW": -2.05, "RPBE": -2.1, "range": "0.12 eV, 6% of their mean size (0.07 eV without RPBE)", "signs": "agree"}, "rates": {"about": "By transition-state theory, at kT/h over the highest in free energy of the top and the two sides, with no tunnelling, diffusion or count of equivalent paths. Where two fragments meet, a constant is per site, and is to be multiplied by both coverages. The adsorbate's atoms vibrate harmonically on a rigid slab, with imaginary modes and those under 50 cm⁻¹ raised to that, which understates the entropy of what is loosely bound.", "°C": [200, 300, 400], "forward": {"rev-vdW-DF2_zero_point_change_to_the_top_eV": 0.02, "rev-vdW-DF2_prefactor_over_the_top_at_300_°C_per_s": "9.9e+11", "log10_rate_constant_per_s": {"rev-vdW-DF2": [5.4, 6.5, 7.3], "r²SCAN+rVV10": [4.4, 5.7, 6.7], "optB88-vdW": [6.1, 7.1, 7.8], "RPBE": [5.1, 6.3, 7.1], "range": [1.7, 1.4, 1.1], "range_without_RPBE": [1.7, 1.4, 1.1]}}, "backward": {"rev-vdW-DF2_zero_point_change_to_the_top_eV": -0.01, "rev-vdW-DF2_prefactor_over_the_top_at_300_°C_per_s": "9.6e+11", "log10_rate_constant_per_s": {"rev-vdW-DF2": [-15.4, -10.7, -7.3], "r²SCAN+rVV10": [-17.1, -12.0, -8.5], "optB88-vdW": [-15.5, -10.7, -7.4], "RPBE": [-17.0, -11.9, -8.4], "range": [1.7, 1.3, 1.2], "range_without_RPBE": [1.7, 1.3, 1.2]}}}, "in_rev-vdW-DF2": {"apart": {"Ta((CH3)3CN)(N(CH3)2)3(NH2)*": "Ta to 1 N and 2 Ta; N to 1 Ta (×2); H to 1 Ta; N to 2 Ta", "Ta((CH3)3CN)(N(CH3)2)2(NH2)*": "Ta to 1 N and 4 Ta; N to 1 Ta (×3)", "N(CH3)2*": "N to 1 Ta"}, "along_the_path": {"before": {"eV_against_the_top_on_the_structures_mesh": -0.08, "parting_Ta1–N20_Å": 2.41, "bonded": "Ta to 2 Ta; C to 1 Ta; H to 1 Ta (×2); N to 1 Ta (×2); N to 2 Ta"}, "top": {"eV_against_the_top_on_the_structures_mesh": 0.0, "parting_Ta1–N20_Å": 2.9, "bonded": "Ta to 2 Ta; C to 1 Ta; N to 1 Ta (×2); N to 2 Ta; H to 1 Ta"}, "after": {"eV_against_the_top_on_the_structures_mesh": -0.38, "parting_Ta1–N20_Å": 4.24, "bonded": "Ta to 2 Ta; C to 1 Ta; N to 1 Ta (×2); N to 2 Ta"}}, "at_the_top": {"bonds_to_the_slab_Å": {"Ta1–Ta(s)": [3.1, 3.3], "C2–Ta(s)": [2.75], "N20–Ta(s)": [2.11], "N38–Ta(s)": [2.31], "N43–Ta(s)": [2.27, 2.29], "H44–Ta(s)": [2.25]}, "own_bonds_Å": {"C2–C6": 1.56, "C6–C7": 1.54, "C6–C11": 1.54, "Ta1–N15": 1.81, "C6–N15": 1.45, "C16–N20": 1.48, "N20–C21": 1.47, "Ta1–N29": 2.02, "C25–N29": 1.46, "N29–C30": 1.46, "Ta1–N38": 2.19, "C34–N38": 1.49, "N38–C39": 1.48, "Ta1–N43": 2.37}, "bader_charge_e": -0.9, "bader_charges_e": {"Ta1": 2.06, "C2": -0.07, "C6": 0.41, "C7": 0.03, "C11": 0.03, "N15": -1.16, "C16": 0.3, "N20": -1.17, "C21": 0.31, "C25": 0.33, "N29": -1.09, "C30": 0.33, "C34": 0.3, "N38": -1.16, "C39": 0.3, "N43": -1.35}, "work_function_eV": {"clean": 4.27, "with_it": 3.52}, "d_band_centre_of_the_bonded_atoms_when_clean_eV": 0.88, "largest_move_of_a_slab_atom_Å": 0.25, "wavenumbers_cm-1": "104i 39 54 65 74 82 90 100 109 122 130 144 169 196 198 201 212 216 224 231 253 265 268 274 289 296 301 304 307 312 327 336 343 349 365 371 375 377 417 438 452 504 523 529 537 541 556 564 780 812 861 887 897 897 908 947 956 987 1009 1020 1022 1031 1060 1073 1077 1096 1098 1107 1109 1114 1118 1126 1163 1198 1202 1206 1208 1218 1283 1338 1362 1377 1379 1380 1399 1402 1404 1407 1417 1419 1424 1427 1429 1430 1431 1435 1440 1442 1443 1445 1449 1452 1452 1459 1485 1494 2642 2837 2857 2868 2875 2878 2885 2898 2899 2917 2933 2940 2943 2945 2948 2955 2999 3006 3006 3015 3030 3030 3034 3037 3045 3053 3056 3070 3297", "structure_Å": "Ta1 0.00 0.00 1.98; C2 -2.62 -3.25 2.22; H3 -3.06 -4.12 2.74; H4 -3.45 -2.71 1.73; H5 -1.85 -3.66 1.52; C6 -1.90 -2.32 3.25; C7 -1.07 -3.24 4.17; H8 -1.74 -3.91 4.73; H9 -0.38 -3.86 3.58; H10 -0.49 -2.65 4.89; C11 -3.00 -1.63 4.08; H12 -2.55 -0.98 4.85; H13 -3.65 -1.01 3.44; H14 -3.63 -2.38 4.59; N15 -1.05 -1.31 2.65; C16 3.42 -1.17 2.60; H17 3.83 -0.21 2.29; H18 3.00 -1.08 3.62; H19 4.25 -1.91 2.64; N20 2.37 -1.63 1.67; C21 1.82 -2.88 2.22; H22 2.60 -3.67 2.25; H23 1.49 -2.71 3.26; H24 0.98 -3.25 1.63; C25 0.59 0.25 4.97; H26 0.31 1.14 5.58; H27 -0.27 -0.43 4.93; H28 1.43 -0.25 5.50; N29 0.99 0.66 3.62; C30 2.07 1.62 3.75; H31 2.56 1.85 2.79; H32 2.86 1.23 4.42; H33 1.71 2.57 4.19; C34 -1.09 2.83 2.68; H35 -1.77 3.67 2.43; H36 -0.06 3.18 2.55; H37 -1.24 2.54 3.74; N38 -1.40 1.67 1.79; C39 -2.81 1.32 2.06; H40 -2.95 1.15 3.14; H41 -3.10 0.42 1.51; H42 -3.48 2.16 1.76; N43 1.12 1.70 0.77; H44 1.95 1.08 0.96; H45 1.39 2.60 1.20; Ta(s) -0.50 -1.11 -0.87; Ta(s) -0.80 2.17 -0.38; Ta(s) -2.77 -3.26 -0.52; Ta(s) 2.82 -1.44 -0.39; Ta(s) 2.03 1.30 -1.27"}}, "notes": ["Whatever has over nine atoms other than H is in a wider cell than the rest. Each energy is taken against its own cell's clean slab."], "run_times": ["a search for a fragment's poses with the learned potential PET-MAD (213 atoms): 3,074 s on 16 vCPUs (AMD EPYC).", "a search for a step's saddles with the learned potential PET-MAD (213 atoms): 5,892 s on 16 vCPUs (AMD EPYC).", "rev-vdW-DF2 search for a saddle and its ends in our DFT code, with the learned potential PET-MAD choosing the steps, 2 runs (213 atoms): 3,926 to 6,688 s each on 16 vCPUs (AMD EPYC).", "rev-vdW-DF2 relaxation of a slab in our DFT code (168 atoms): 202 s on 16 vCPUs (Intel Xeon).", "a run of our DFT code that needed more memory, 2 runs (168 to 213 atoms): 312 to 538 s each on 16 vCPUs (AMD EPYC, Intel Xeon).", "rev-vdW-DF2 single point on a slab in our DFT code, with a search for lower electronic states, 2 runs (168 to 213 atoms): 890 to 1,117 s each on 32 vCPUs (AMD EPYC, Intel Xeon).", "r²SCAN+rVV10 single point on a slab in our DFT code, with a search for lower electronic states, 2 runs (168 to 213 atoms): 592 to 1,000 s each on 16 vCPUs (AMD EPYC, Intel Xeon).", "optB88-vdW single point on a slab in our DFT code, with a search for lower electronic states, 2 runs (168 to 213 atoms): 284 to 496 s each on 16 vCPUs (Intel Xeon).", "RPBE single point on a slab in our DFT code, with a search for lower electronic states, 2 runs (168 to 213 atoms): 204 to 431 s each on 16 vCPUs (Intel Xeon).", "rev-vdW-DF2 single point on a slab in our DFT code, with a search for lower electronic states (168 atoms): 192 s on 16 vCPUs (AMD EPYC).", "searches for saddles and their ends with a learned potential, and not DFT (213 atoms): 47 s on one shared H100.", "rev-vdW-DF2 force constants of an adsorbate by finite differences in our DFT code, 8 runs (213 atoms): 3,795 to 6,653 s each on 16 vCPUs (AMD EPYC, Intel Xeon)."]}